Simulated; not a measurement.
{"formula": "Ba6TeSe3Cl2", "space_group": "C2/m", "property": "plasma frequency and Fermi velocity", "method": {"name": "r²SCAN+rVV10", "program": "The DFT code and BoltzTraP2 26.3.1", "known_error": "In our tests on 28 metals, its plasma frequencies missed the measured ones by 13% in the median and were mostly too high, most of all in the magnets Fe and FeSn, at 1.7 and 2.6 times the measured."}, "notes": ["BoltzTraP2 interpolated the bands from 433 irreducible k-points. The sums over the Fermi surface are at 300 K, without spin–orbit coupling. The plasma frequency is Drude's, unscreened. All electrons are taken to have one mean free path λ, which isn't calculated. Correlations that make electrons heavier are left out."], "structure": {"cell": {"a": 8.041, "b": 13.928, "c": 8.098, "beta": 109.38}, "sites": [["Ba", "4i", 0.2513, 0, 0.7385], ["Ba", "8j", 0.2434, 0.3308, 0.7378], ["Te", "2a", 0, 0, 0], ["Se", "2d", 0, 0.5, 0.5], ["Se", "4h", 0, 0.1644, 0.5], ["Cl", "4g", 0, 0.3331, 0]], "relaxed_in": "r²SCAN+rVV10", "starting_structure": "a calculated one from the Alexandria database"}, "values": {"plasma_frequency_eV": 3.11, "rms_fermi_velocity_1e5_m_per_s": 6.37, "resistivity_times_mean_free_path_1e-16_ohm_m2": 33.2, "lowest_plasma_frequency_eV": 2.92, "highest_plasma_frequency_eV": 3.2, "resistivity_times_mean_free_path_along_best_axis_1e-16_ohm_m2": 31.7, "resistivity_times_mean_free_path_along_worst_axis_1e-16_ohm_m2": 36.1}, "ground_state": {"method": "r²SCAN+rVV10", "program": "dft", "energy_above_hull_meV_per_atom": 17, "magnetic_order": "none"}, "notes_on_the_results": {"notes": ["The plasma frequency is 2.92 eV at 19° from the normal to the ab plane and 3.20 across that direction, with a root mean square of 3.11. On their own k-mesh, these sums have 0.32 states per eV and atom at the Fermi level.", "The resistivity times λ is 31.7 × 10⁻¹⁶ Ω m² along b, 32.1 at 11° from [10−1] and 36.1 at 11° from [101], with a harmonic mean of 33.2."]}, "run_times": {"this_property": ["r²SCAN+rVV10 single point with band energies, 5 runs (12 atoms, 5×5×5 k-mesh): from 20 s (bands at 63 k-points) to 55 s (bands at 433 k-points) on 16 vCPUs (Intel Xeon), summing to 3.4 min.", "BoltzTraP2, band interpolation and Boltzmann transport, 3 runs (12 atoms, 5 bands): from 2 s (63 irreducible k-points) to 4 s (433 irreducible k-points) on 4 vCPUs (AMD EPYC), summing to 10 s.", "Together these used 55 vCPU-minutes."]}}